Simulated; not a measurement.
{"formula": "Zr2PdSi2", "space_group": "C2/m", "property": "orbital make-up of the electronic states", "method": {"name": "r²SCAN, with Löwdin's projections of the states", "program": "our DFT code", "known_error": "In our tests on 61 crystals, our DFT code and VASP agreed within 0.05 eV on a centre and 1 point on a share nine times in ten, but another choice of orbitals often changes a share by 10 to 60% of itself, and typically moves a centre by 0.1 eV, or by 0.3 for an early metal's d and 0.7 for a metal's p."}, "notes": ["Our DFT code projects the states on free atoms' orbitals, made orthogonal by Löwdin's method, and our own script averages over energy, so counts and shares are approximate.", "A shell's centre is the mean energy of the middle 80% of its filled states, over all its element's atoms, and its marks are the means around their 10% and 90% points. Its count includes its share of the bonds, so a formally empty shell has one too.", "Energies are from the Fermi level, and states are counted down to −12 eV, or −17 for Zr 4d and Si 3p. A shell may have gaps between its marks, so its centre is a mean and needn't be a level. Weight in a distant band can pull a mark far out, and the centre too.", "Densities of states are of both spins, and are converged to about 5%, except beside narrow peaks and in dips. Those at the Fermi level are averaged over about 0.1 eV, so beside a steep edge they take in its tail.", "The rest of the states lies in shells that aren't named, such as most elements' outer s, or in no orbital, as between the atoms. Most metals' empty p shells aren't projected on, so their neighbours' counts and shares take in part of that weight."], "values": {"filled_shells": {"Zr 4d": {"electrons_per_atom": 3.1, "centre_eV": -2.24, "lower_mark_eV": -6.3, "upper_mark_eV": -0.5}, "Pd 4d": {"electrons_per_atom": 9.2, "centre_eV": -4.33, "lower_mark_eV": -6.0, "upper_mark_eV": -2.2}, "Si 3p": {"electrons_per_atom": 3.0, "centre_eV": -3.6, "lower_mark_eV": -6.6, "upper_mark_eV": -1.2}}, "states_at_the_fermi_level_per_eV_per_atom": 0.42, "mean_states_per_eV_per_atom_in_ranges_from_the_fermi_level": {"−1.5 to 0 eV": 0.55, "−0.3 to 0 eV": 0.36, "0 to 0.3 eV": 0.45, "0 to 1.5 eV": 0.43}, "shares_at_the_fermi_level_percent": {"Zr 4d": 71, "Si 3p": 13, "Pd 4d": 9, "the rest": 7}, "states_at_the_fermi_level_per_eV_per_atom_of_its_element": {"Zr 4d": 0.75, "Pd 4d": 0.18, "Si 3p": 0.13}}, "structure": {"cell": {"a": 10.291, "b": 3.942, "c": 9.557, "beta": 118.23}, "sites": [["Zr", "4i", 0.0102, 0, 0.1831], ["Zr", "4i", 0.1904, 0, 0.601], ["Pd", "4i", 0.2806, 0, 0.1349], ["Si", "4i", 0.3699, 0, 0.932], ["Si", "4i", 0.478, 0, 0.6132]], "relaxed_in": "r²SCAN", "starting_structure": "a calculated one from the Alexandria database"}, "ground_state": {"method": "r²SCAN", "program": "our DFT code", "energy_above_hull_meV_per_atom": 34, "magnetic_order": "none"}, "notes_on_the_results": {"notes": ["Within 1.5 eV of the Fermi level the density of states, per eV and atom and averaged over about 0.1 eV, is highest (0.83) at −0.85 eV. Within 1.5 eV of the Fermi level it is lowest (0.21) at +0.90 eV."]}, "run_times": {"this_property": ["Our DFT code, r²SCAN single point with density of states (10 atoms, 10×10×10 k-mesh, 18×18×18 k-mesh for the density of states): 86 s on 16 vCPUs (AMD EPYC)."]}}